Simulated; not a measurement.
{"step": "cyclo[CH2CH2CH2CH2CH2CH2]* → cyclo[CH2CH2CH2CH2CH2CH]* + H*", "face": "Ni(111)", "about": "Part of a network of reactions for the thermal atomic layer deposition of Ni on itself. The slab was cut from the crystal at rev-vdW-DF2's lattice (a = 3.497 Å), and is 6.1 Å thick, with its lowest 50% of atoms held. It's a magnet in rev-vdW-DF2, with up to 0.7 μB on an atom, and the learned potentials that proposed its structures take no spin. In rev-vdW-DF2's tests of this slab with Cl, CO and an adatom, a finer k-mesh than the energies' moved an energy of adsorption by up to 0.01 eV (0.8%), a wider cell (where the site was the same) by 0.007 eV (0.4%), and more held layers by 0.01 eV (0.6%), where the percentages are of those energies' mean size. r²SCAN+rVV10 makes the clean slab a stronger magnet than rev-vdW-DF2 does (0.81 μB an atom against 0.65), and can stand apart on it: counted from CH₄ and H₂, it puts a C atom 0.48 eV higher, against at most 0.13 on the pure metals without spin.", "method": "Plane-wave PAW DFT in our DFT code. rev-vdW-DF2 made the structures and vibrations, from starts that learned potentials proposed, and r²SCAN+rVV10, optB88-vdW and RPBE are single points on those structures. optB88-vdW is close kin to rev-vdW-DF2, so their agreement shows little, and RPBE has no dispersion, so it binds large fragments too weakly. A star marks what is adsorbed. Each fragment is alone in its cell on a clean face, where a film that grows is crowded and rough. Energies are electronic, with no zero-point energy unless they say so. The slab is Ni64, with its lowest 32 atoms held, in a cell of 0.85 nm² by 25 Å, with a dipole correction. Its k-mesh is 2×2 shifted for structures and 3×3 shifted for energies, which are extrapolated from a Gaussian smearing of 0.2 eV. Each energy had a search for lower electronic states. rev-vdW-DF2's also tested for a magnet, and the other methods have spin only where it found one. Wavenumbers are with the slab held still, so by the reduced mass the stretch of a bond to one of its atoms is too low, by up to about half where that atom is much the lighter. Reactants and products are each at their lowest found, and apart, from runs that aren't among those timed here. Free molecules and solids were relaxed in rev-vdW-DF2 too, in cells and meshes of their own, and each method has one cutoff for them and the slab. Atoms count as bonded within 1.22 times the sum of their covalent radii plus 0.1 Å, and hollows of different stacking aren't told apart.", "search": "The learned potential PET-MAD began 18 scans and 40 guesses with the bonds half made, and refined the lowest, which it also tried at 24 other places. Another learned potential climbed from 32 copies of the lowest tops. DFT tried 3 of the lowest paths, and a lower one may exist. Moves between sites and conformers are taken to be faster than the step. One calculator jumped between all these structures, which is the likely cause of any warning on its trajectory's energy.", "known_errors": ["Against 15 barriers of small molecules on Ru, Rh, Ir and NiAl, derived from measurements (three are those of functionals that match molecular beams, one of them RPBE), the mean absolute error was 0.41 eV (46% of the mean size) in rev-vdW-DF2, 0.50 (55%) in r²SCAN+rVV10, 0.35 (39%) in optB88-vdW and 0.16 (18%) in RPBE. On average rev-vdW-DF2 put the 7 from the gas 0.56 eV (77%) too low, the 5 splittings on the surface 0.29 eV (31%) too low and the 3 recombinations 0.28 eV (22%) too high. In rev-vdW-DF2, 29 differences between them of over 0.2 eV (0.87 on average) were 58% off, and 86% had the right sign. So rev-vdW-DF2 missed our pass mark (0.2 eV and 25%, with differences under 50% off and 85% right in sign). RPBE met it. Trends between faces are barely tested. No measured case had a halogen, a precursor or a large ligand, or was on Mo or a silicide.", "A random 162 steps were searched again on PET-MAD alone, about three times as hard and from another seed. In rev-vdW-DF2 its top was over 0.1 eV lower (about 14% of a typical barrier) in 24, and that much higher in 11. Only 10 of the lower ones were converged saddles that lead to the products, and those were at most 0.5 eV lower.", "As a test of the program alone, VASP made r²SCAN+rVV10 single points on the same structures for 1099 steps of smaller fragments without spin. Its barriers differed from our DFT code's by a mean 0.004 eV (0.6% of their mean size), and by at most 0.03."], "outcome": "The top is a saddle that was converged on DFT's forces, with a negative curvature along its mode. DFT relaxations from its two sides gave the structures before and after it. Those could stop at 0.05 eV/Å, so either may be a shelf and no true minimum.", "top_above_the_reactants_eV": {"rev-vdW-DF2": 0.73, "r²SCAN+rVV10": 0.82, "optB88-vdW": 0.83, "RPBE": 1.05, "range": "0.32 eV, 37% of their mean size (0.10 eV without RPBE)"}, "top_above_the_free_molecule_eV": {"rev-vdW-DF2": 0.13, "r²SCAN+rVV10": 0.09, "optB88-vdW": 0.11, "RPBE": 1.42, "range": "1.33 eV, 304% of their mean size (0.04 eV without RPBE)", "signs": "agree"}, "reaction_energy_eV": {"rev-vdW-DF2": 0.25, "r²SCAN+rVV10": 0.27, "optB88-vdW": 0.33, "RPBE": 0.69, "range": "0.44 eV, 114% of their mean size (0.08 eV without RPBE)", "signs": "agree"}, "rates": {"about": "By transition-state theory, at kT/h over the highest in free energy of the top and the two sides, with no tunnelling, diffusion or count of equivalent paths. Where two fragments meet, a constant is per site, and is to be multiplied by both coverages. The adsorbate's atoms vibrate harmonically on a rigid slab, with imaginary modes and those under 50 cm⁻¹ raised to that, which understates the entropy of what is loosely bound.", "°C": [200, 300, 400], "forward": {"rev-vdW-DF2_zero_point_change_to_the_top_eV": -0.15, "rev-vdW-DF2_prefactor_over_the_top_at_300_°C_per_s": "1.2e+12", "log10_rate_constant_per_s": {"rev-vdW-DF2": [5.8, 7.0, 7.8], "r²SCAN+rVV10": [4.9, 6.2, 7.1], "optB88-vdW": [4.7, 6.1, 7.0], "RPBE": [2.4, 4.2, 5.4], "range": [3.4, 2.8, 2.4], "range_without_RPBE": [1.1, 0.9, 0.8]}}, "backward": {"rev-vdW-DF2_zero_point_change_to_the_top_eV": 0.0, "rev-vdW-DF2_prefactor_over_the_top_at_300_°C_per_s": "1.3e+13", "log10_rate_constant_per_s": {"rev-vdW-DF2": [7.9, 8.9, 9.6], "r²SCAN+rVV10": [7.2, 8.3, 9.1], "optB88-vdW": [7.7, 8.7, 9.4], "RPBE": [9.3, 10.0, 10.5], "range": [2.1, 1.7, 1.4], "range_without_RPBE": [0.7, 0.6, 0.5]}}, "from_the_gas": {"about": "Of an ideal gas that is trapped at every collision, and then either leaves or takes this step, on 15 sites a nm².", "collisions_per_site_and_s_at_10_Pa": [8800.0, 8000.0, 7400.0], "log10_chance_per_collision": {"rev-vdW-DF2": [-3.2, -3.1, -3.0], "r²SCAN+rVV10": [-2.8, -2.8, -2.7], "optB88-vdW": [-3.0, -2.9, -2.9], "RPBE": [-16.9, -14.4, -12.7], "range": [14.1, 11.6, 10.0], "range_without_RPBE": [0.4, 0.3, 0.3]}}}, "in_rev-vdW-DF2": {"apart": {"cyclo[CH2CH2CH2CH2CH2CH2]*": "no bond to the slab", "cyclo[CH2CH2CH2CH2CH2CH]*": "C to 1 Ni", "H*": "H to 3 Ni"}, "along_the_path": {"before": {"eV_against_the_top_on_the_structures_mesh": -0.74, "parting_C13–H15_Å": 1.12, "bonded": "no bond to the slab"}, "top": {"eV_against_the_top_on_the_structures_mesh": 0.0, "parting_C13–H15_Å": 1.66, "bonded": "C to 1 Ni; H to 1 Ni"}, "after": {"eV_against_the_top_on_the_structures_mesh": -0.27, "parting_C13–H15_Å": 2.41, "bonded": "C to 1 Ni; H to 3 Ni"}}, "at_the_top": {"bonds_to_the_slab_Å": {"C13–Ni(s)": [2.14], "H15–Ni(s)": [1.56]}, "own_bonds_Å": {"C1–C4": 1.53, "C4–C7": 1.53, "C7–C10": 1.53, "C10–C13": 1.52, "C1–C16": 1.53, "C13–C16": 1.52}, "bader_charge_e": -0.1, "bader_charges_e": {"C1": 0.03, "C4": 0.05, "C7": 0.03, "C10": 0.04, "C13": -0.12, "C16": 0.04}, "work_function_eV": {"clean": 5.33, "with_it": 4.36}, "d_band_centre_of_the_bonded_atoms_when_clean_eV": -1.46, "moment_of_the_cell_μB": {"clean": 41.45, "with_it": 40.73}, "largest_move_of_a_slab_atom_Å": 0.19, "wavenumbers_cm-1": "829i 44 67 76 106 136 190 283 302 406 432 454 565 595 753 780 811 837 853 887 893 1003 1014 1023 1060 1080 1082 1113 1202 1236 1241 1257 1293 1307 1308 1330 1334 1391 1401 1413 1418 1437 1633 2790 2801 2858 2861 2882 2888 2895 2909 2961 2962 2965", "structure_Å": "C1 0.00 0.00 3.33; H2 -0.52 -0.22 2.38; H3 -0.68 0.65 3.90; C4 0.25 -1.31 4.09; H5 0.63 -1.08 5.10; H6 -0.70 -1.85 4.22; C7 1.26 -2.20 3.36; H8 1.48 -3.11 3.95; H9 0.82 -2.57 2.41; C10 2.56 -1.46 3.05; H11 3.26 -2.10 2.48; H12 3.08 -1.21 4.00; C13 2.32 -0.14 2.32; H14 3.28 0.40 2.16; H15 1.33 -0.75 1.15; C16 1.30 0.74 3.02; H17 1.11 1.65 2.44; H18 1.77 1.07 3.98; Ni(s) 2.38 -0.12 0.19"}}, "notes": ["In RPBE the reactant lies above the free molecule at this structure, so that method's rates here mean little.", "No barrier was sought between the gas and its adsorbed state."], "run_times": ["a search for a fragment's poses with the learned potential PET-MAD (82 atoms): 662 s on 16 vCPUs (AMD EPYC).", "a search for a step's saddles with the learned potential PET-MAD (82 atoms): 800 s on 16 vCPUs (Intel Xeon).", "rev-vdW-DF2 search for a saddle and its ends in our DFT code, with the learned potential PET-MAD choosing the steps (82 atoms): 3,580 s on 16 vCPUs (Intel Xeon).", "rev-vdW-DF2 relaxation of a slab in our DFT code (64 atoms): 78 s on 16 vCPUs (AMD EPYC).", "rev-vdW-DF2 single point on a slab in our DFT code, with a search for lower electronic states, 3 runs (64 to 82 atoms): 123 to 547 s each on 16 vCPUs (AMD EPYC, Intel Xeon).", "r²SCAN+rVV10 single point on a slab in our DFT code, with a search for lower electronic states, 2 runs (64 to 82 atoms): 665 to 859 s each on 16 vCPUs (AMD EPYC).", "optB88-vdW single point on a slab in our DFT code, with a search for lower electronic states, 2 runs (64 to 82 atoms): 463 to 879 s each on 16 vCPUs (Intel Xeon).", "RPBE single point on a slab in our DFT code, with a search for lower electronic states, 2 runs (64 to 82 atoms): 169 to 187 s each on 16 vCPUs (AMD EPYC, Intel Xeon).", "searches for saddles and their ends with a learned potential, and not DFT (82 atoms): 6 s on one shared H100.", "rev-vdW-DF2 force constants of an adsorbate by finite differences in our DFT code, 3 runs (82 atoms): 787 to 2,271 s each on 16 vCPUs (AMD EPYC, Intel Xeon)."]}